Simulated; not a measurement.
{"formula": "Ti4SnBi", "space_group": "C2/m", "property": "relaxed structure and formation energy", "method": {"name": "r²SCAN", "program": "our DFT code", "known_error": "On alloys and other crystals with few anions or none in our tests, it missed measured formation enthalpies by 0.05 eV per atom and volumes by 1.5% on average. Its competing phases and elements may have used any of our builds. Put on one zero, their energies agreed within 0.13 meV per atom in nine of ten, but about one magnetic run in fifty ended in another state."}, "notes": ["A learned potential took the relaxation's first steps, and DFT finished it. No distortion of lower symmetry was looked for, except any that an order of spins or orbitals brings, so the crystal may be unstable against one.", "The values with spin–orbit coupling rest on a further run, with no atom moved and the spins started along c. All the others leave it out. In our tests on six compounds, our DFT code and VASP differed by 0.01 eV per atom on average in the coupling's effect on the formation energy.", "The hull is built from a list of measured and predicted phases of these elements, in the same method. Most of those were relaxed by a learned potential and then loosely by DFT, which in a few left the potential's cell as it was.", "In our tests the cohesive energies of 22 transition metals missed by 0.4 eV per atom on average, and a compound carries its elements' errors in proportion.", "Without spin–orbit coupling, which lowers free atoms of Tl, Pb, Bi and Po, the cohesive energy is too high.", "The states at the Fermi level are averaged over about 0.1 eV.", "A label such as Ti1 counts that element's sites, in the structure's order.", "The formation energy is relative to ω-Ti (lower in r²SCAN than its usual form), grey Sn and rhombohedral Bi.", "Our list of phases has no other structure of this formula, so none was compared.", "r²SCAN puts grey tin, the reference for Sn, about 0.1 eV per atom too far below white tin, the metal (against the real difference in Mehl et al., arXiv:2010.07168). So a metal's formation energy can be about 0.1 eV too high for each Sn atom, as our fit to measured intermetallics also finds, with a wide scatter. That changes its energy above the hull only where elemental Sn is a competing phase."], "caution": "Some of these results are doubtful; see the notes after them.", "structure": {"cell": {"a": 9.667, "b": 3.549, "c": 7.065, "beta": 111.44}, "sites": [["Ti", "4i", 0.3309, 0, 0.1613], ["Ti", "4i", 0.3318, 0, 0.6701], ["Sn", "2a", 0, 0, 0], ["Bi", "2c", 0, 0, 0.5]], "relaxed_in": "r²SCAN", "before_relaxation": {"source": "a calculated one from the Alexandria database", "space_group": "C2/m", "cell": {"a": 9.724, "b": 3.559, "c": 7.058, "beta": 111.21}, "sites": [["Ti", "4i", 0.3294, 0, 0.1598], ["Ti", "4i", 0.3302, 0, 0.6703], ["Sn", "2a", 0, 0, 0], ["Bi", "2c", 0, 0, 0.5]]}}, "values": {"formation_energy_eV_per_atom": -0.261, "energy_above_hull_meV_per_atom": 55, "cohesive_energy_eV_per_atom": 4.31, "band_gap_eV": 0.0, "states_at_fermi_level_per_eV_per_atom": 0.61, "unenhanced_sommerfeld_coefficient_mJ_per_K2_per_mol_of_atoms": 1.44, "density_g_per_cm3": 7.64, "volume_Å3_per_atom": 18.8, "magnetic_order": "ferromagnetic", "kind_of_order_is_decided_in_this_method": true, "net_moment_μB_per_formula_unit": 1.32, "formation_energy_with_spin_orbit_eV_per_atom": -0.244, "band_gap_with_spin_orbit_eV": 0.0, "states_at_fermi_level_with_spin_orbit_per_eV_per_atom": 0.58, "dimensions_of_bonding": 3, "is_polar": false, "nearest_neighbours_Å": {"Ti–Ti": 2.86, "Ti–Sn": 2.91, "Ti–Bi": 2.94}, "neighbours": {"Ti1": "9 Ti (5 at 2.86 to 3.03 and 4 at 3.47 to 3.59 Å), 3 Sn (2 at 2.91 and 1 at 2.98 Å) and 2 Bi at 2.95 Å", "Ti2": "9 Ti (5 at 2.90 to 3.03 and 4 at 3.47 to 3.59 Å), 2 Sn at 2.91 Å and 3 Bi (2 at 2.94 and 1 at 2.99 Å)", "Sn": "10 Ti (8 at 2.91 and 2 at 2.98 Å)", "Bi": "10 Ti (4 at 2.94, 4 at 2.95 and 2 at 2.99 Å)"}, "shortest_distances_of_other_pairs_Å": {"Sn–Bi": 3.53, "Sn–Sn": 3.55, "Bi–Bi": 3.55}, "lowest_mixture_of_other_formulas": [{"formula": "Ti3Sn", "space_group": "Pm-3n", "share_of_atoms": 0.5, "formation_energy_eV_per_atom": -0.344, "structure_is_by_analogy": true}, {"formula": "Ti5Bi4", "space_group": "I4/m", "share_of_atoms": 0.375, "formation_energy_eV_per_atom": -0.259, "structure_is_from": "Alexandria"}, {"formula": "Ti2Sn", "space_group": "P6_3/mmc", "share_of_atoms": 0.125, "formation_energy_eV_per_atom": -0.382, "structure_is_from": "the Materials Project"}], "energy_above_that_mixture_meV_per_atom": 55}, "notes_on_the_results": {"notes": ["DFT often gives a metal weak moments that the real one lacks, so this one's may not be real."]}, "run_times": {"relaxation_and_ground_state": ["The learned potential PET-MAD, first guess at the structure, which DFT may not use (6 atoms): 13 s on 4 vCPUs (AMD EPYC).", "Our DFT code, r²SCAN single point, 5 runs (6 atoms): from 10 s (288 k-points, light settings) to 40 s (288 k-points, spin-polarised, light settings) on 4 vCPUs (AMD EPYC), summing to 1.7 min.", "Our DFT code, r²SCAN single point, 24 runs (spin-polarised): from 5 s (12 atoms, 144 k-points, light settings) to 27 s (12 atoms, 432 k-points) on 16 vCPUs (AMD EPYC), summing to 5.7 min.", "Our DFT code, r²SCAN relaxation, 3 runs (spin-polarised): from 21 s (12 atoms, 168 k-points, 6 steps) to 63 s (12 atoms, 432 k-points, 4 steps) on 16 vCPUs (AMD EPYC), summing to 1.8 min.", "Our DFT code, r²SCAN single point (6 atoms, 288 k-points, spin-polarised, light settings): 5.1 min on 4 vCPUs (AMD EPYC).", "Our DFT code, r²SCAN single point with band energies (6 atoms, 864 k-points, bands at 516 k-points, spin-polarised): 14 s on 16 vCPUs (AMD EPYC).", "Our DFT code, r²SCAN single point with density of states (6 atoms, 180 k-points, 1,440-point k-mesh for the density of states, spin-polarised): 8 s on 16 vCPUs (AMD EPYC).", "Our DFT code, r²SCAN+SOC single point with density of states (6 atoms, 180 k-points, 1,440-point k-mesh for the density of states): 42 s on 16 vCPUs (AMD EPYC).", "Together these used 2.7 vCPU-hours."]}}